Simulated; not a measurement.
{"series": "elimination from an adsorbed fragment, as the face changes (reaction: CH₃* + H* → CH₂* + H₂(g); crystal: 4H-SiC; cover of the other sites: H)", "what_changes": "the face", "about": "These values are gathered from the members' own records, and the series may have further members that aren't given here. A pair of members is compared in the methods that have both. The methods disagree on it if two put it in opposite orders, each by more than any stated margin, and it's otherwise too close to tell if one is within that margin. Signs are counted likewise. A percentage is null where the mean size is within the margin. Agreement between methods doesn't show that they're right.", "quantities": [{"quantity": "the barrier from the lowest earlier minimum on the surface to the saddle, in eV", "methods_and_checks": ["Plane-wave PAW DFT on slabs in the DFT code, with no zero-point terms. A learned potential proposed the structures, r²SCAN+rVV10 converged them, and any other method is a single point on those. This sort of step hasn't been checked against measurements. Where 17 of our saddles' energies from the gas were set against experiments, mostly for small molecules on silicon and metals, r²SCAN+rVV10 was off by 0.38 eV on average (70% of their mean size), and too low in 16. On the same structures the error was 0.30 eV (55%) in rev-vdW-DF2, 0.28 eV (51%) in RPBE. RPBE has no dispersion term, so can put a state that dispersion binds, as it does a large adsorbed molecule, far too high. The methods' agreement is therefore also counted without it. A value “on a cluster” is a hybrid's on the slab, corrected to the named method on a cluster that is cut from it, and so isn't independent of that hybrid's."], "members": [{"member": "(000-1) with bilayer steps, at two neighbouring atoms of a step's edge (Si–CH₃ and Si–H)", "r²SCAN+rVV10": 3.96, "CCSD(T) on a cluster": 4.22, "HSE06-D3(BJ)": 4.02, "rev-vdW-DF2": 3.74, "RPBE": 3.78, "ωB97M-V": 4.17}, {"member": "(0001) with bilayer steps, at two neighbouring atoms of a step's edge (C–CH₃ and C–H)", "note": "Its own record lists a doubt. Its saddle is very loose, or another motion's.", "r²SCAN+rVV10": 4.12, "HSE06-D3(BJ)": 4.35, "rev-vdW-DF2": 3.86, "RPBE": 3.89, "ωB97M-V on a cluster": 4.53}], "agreement": {"margin": 0.03, "all methods but CCSD(T) on a cluster and RPBE and ωB97M-V on a cluster": {"on_each_member's_sign": {"agree": 2, "disagree": 0}, "on_each_pair's_order": {"agree": 1, "disagree": 0}}, "all methods": {"on_each_member's_sign": {"agree": 2, "disagree": 0}, "on_each_pair's_order": {"agree": 1, "disagree": 0}}, "HSE06-D3(BJ) against r²SCAN+rVV10": {"on_each_member's_sign": {"agree": 2, "disagree": 0}, "on_each_pair's_order": {"agree": 1, "disagree": 0}, "mean_difference": 0.145, "mean_absolute_difference_as_percent_of_the_mean_size": 3.6, "mean_absolute_difference_in_changes_between_members_as_percent_of_their_mean_size": 106.2}, "rev-vdW-DF2 against r²SCAN+rVV10": {"on_each_member's_sign": {"agree": 2, "disagree": 0}, "on_each_pair's_order": {"agree": 1, "disagree": 0}, "mean_difference": -0.24, "mean_absolute_difference_as_percent_of_the_mean_size": 5.9, "mean_absolute_difference_in_changes_between_members_as_percent_of_their_mean_size": 25.0}, "RPBE against r²SCAN+rVV10": {"on_each_member's_sign": {"agree": 2, "disagree": 0}, "on_each_pair's_order": {"agree": 1, "disagree": 0}, "mean_difference": -0.205, "mean_absolute_difference_as_percent_of_the_mean_size": 5.1, "mean_absolute_difference_in_changes_between_members_as_percent_of_their_mean_size": 31.2}}}, {"quantity": "the largest rise on the whole way from the reactants to the products, any desorption included, in eV", "methods_and_checks": ["Plane-wave PAW DFT on slabs in the DFT code, with no zero-point terms. A learned potential proposed the structures, r²SCAN+rVV10 converged them, and any other method is a single point on those. This sort of step hasn't been checked against measurements. Where 17 of our saddles' energies from the gas were set against experiments, mostly for small molecules on silicon and metals, r²SCAN+rVV10 was off by 0.38 eV on average (70% of their mean size), and too low in 16. On the same structures the error was 0.30 eV (55%) in rev-vdW-DF2, 0.28 eV (51%) in RPBE. RPBE has no dispersion term, so can put a state that dispersion binds, as it does a large adsorbed molecule, far too high. The methods' agreement is therefore also counted without it. A value “on a cluster” is a hybrid's on the slab, corrected to the named method on a cluster that is cut from it, and so isn't independent of that hybrid's."], "members": [{"member": "(000-1) with bilayer steps, at two neighbouring atoms of a step's edge (Si–CH₃ and Si–H)", "r²SCAN+rVV10": 3.96, "CCSD(T) on a cluster": 4.22, "HSE06-D3(BJ)": 4.02, "rev-vdW-DF2": 3.74, "RPBE": 3.78, "ωB97M-V": 4.17}, {"member": "(0001) with bilayer steps, at two neighbouring atoms of a step's edge (C–CH₃ and C–H)", "note": "Its own record lists a doubt. Its saddle is very loose, or another motion's.", "r²SCAN+rVV10": 4.12, "HSE06-D3(BJ)": 4.35, "rev-vdW-DF2": 3.86, "RPBE": 3.89, "ωB97M-V on a cluster": 4.53}], "agreement": {"margin": 0.03, "all methods but CCSD(T) on a cluster and RPBE and ωB97M-V on a cluster": {"on_each_member's_sign": {"agree": 2, "disagree": 0}, "on_each_pair's_order": {"agree": 1, "disagree": 0}}, "all methods": {"on_each_member's_sign": {"agree": 2, "disagree": 0}, "on_each_pair's_order": {"agree": 1, "disagree": 0}}, "HSE06-D3(BJ) against r²SCAN+rVV10": {"on_each_member's_sign": {"agree": 2, "disagree": 0}, "on_each_pair's_order": {"agree": 1, "disagree": 0}, "mean_difference": 0.145, "mean_absolute_difference_as_percent_of_the_mean_size": 3.6, "mean_absolute_difference_in_changes_between_members_as_percent_of_their_mean_size": 106.2}, "rev-vdW-DF2 against r²SCAN+rVV10": {"on_each_member's_sign": {"agree": 2, "disagree": 0}, "on_each_pair's_order": {"agree": 1, "disagree": 0}, "mean_difference": -0.24, "mean_absolute_difference_as_percent_of_the_mean_size": 5.9, "mean_absolute_difference_in_changes_between_members_as_percent_of_their_mean_size": 25.0}, "RPBE against r²SCAN+rVV10": {"on_each_member's_sign": {"agree": 2, "disagree": 0}, "on_each_pair's_order": {"agree": 1, "disagree": 0}, "mean_difference": -0.205, "mean_absolute_difference_as_percent_of_the_mean_size": 5.1, "mean_absolute_difference_in_changes_between_members_as_percent_of_their_mean_size": 31.2}}}, {"quantity": "the reaction energy, in eV", "methods_and_checks": ["Plane-wave PAW DFT on slabs in the DFT code, with no zero-point terms. A learned potential proposed the structures, r²SCAN+rVV10 converged them, and any other method is a single point on those. This sort of step hasn't been checked against measurements. Where 17 of our saddles' energies from the gas were set against experiments, mostly for small molecules on silicon and metals, r²SCAN+rVV10 was off by 0.38 eV on average (70% of their mean size), and too low in 16. On the same structures the error was 0.30 eV (55%) in rev-vdW-DF2, 0.28 eV (51%) in RPBE. RPBE has no dispersion term, so can put a state that dispersion binds, as it does a large adsorbed molecule, far too high. The methods' agreement is therefore also counted without it. A value “on a cluster” is a hybrid's on the slab, corrected to the named method on a cluster that is cut from it, and so isn't independent of that hybrid's."], "members": [{"member": "(000-1) with bilayer steps, at two neighbouring atoms of a step's edge (Si–CH₃ and Si–H)", "r²SCAN+rVV10": 2.76, "CCSD(T) on a cluster": 2.82, "HSE06-D3(BJ)": 2.82, "rev-vdW-DF2": 2.53, "RPBE": 2.32, "ωB97M-V": 2.85}, {"member": "(0001) with bilayer steps, at two neighbouring atoms of a step's edge (C–CH₃ and C–H)", "note": "Its own record lists a doubt.", "r²SCAN+rVV10": 3.92, "CCSD(T) on a cluster": 4.06, "HSE06-D3(BJ)": 4.13, "rev-vdW-DF2": 3.7, "RPBE": 3.51, "ωB97M-V on a cluster": 4.1}], "agreement": {"margin": 0.03, "all methods but CCSD(T) on a cluster and RPBE and ωB97M-V on a cluster": {"on_each_member's_sign": {"agree": 2, "disagree": 0}, "on_each_pair's_order": {"agree": 1, "disagree": 0}}, "all methods": {"on_each_member's_sign": {"agree": 2, "disagree": 0}, "on_each_pair's_order": {"agree": 1, "disagree": 0}}, "HSE06-D3(BJ) against r²SCAN+rVV10": {"on_each_member's_sign": {"agree": 2, "disagree": 0}, "on_each_pair's_order": {"agree": 1, "disagree": 0}, "mean_difference": 0.135, "mean_absolute_difference_as_percent_of_the_mean_size": 4.0, "mean_absolute_difference_in_changes_between_members_as_percent_of_their_mean_size": 12.9}, "rev-vdW-DF2 against r²SCAN+rVV10": {"on_each_member's_sign": {"agree": 2, "disagree": 0}, "on_each_pair's_order": {"agree": 1, "disagree": 0}, "mean_difference": -0.225, "mean_absolute_difference_as_percent_of_the_mean_size": 6.7, "mean_absolute_difference_in_changes_between_members_as_percent_of_their_mean_size": 0.9}, "CCSD(T) on a cluster against r²SCAN+rVV10": {"on_each_member's_sign": {"agree": 2, "disagree": 0}, "on_each_pair's_order": {"agree": 1, "disagree": 0}, "mean_difference": 0.1, "mean_absolute_difference_as_percent_of_the_mean_size": 3.0, "mean_absolute_difference_in_changes_between_members_as_percent_of_their_mean_size": 6.9}, "RPBE against r²SCAN+rVV10": {"on_each_member's_sign": {"agree": 2, "disagree": 0}, "on_each_pair's_order": {"agree": 1, "disagree": 0}, "mean_difference": -0.425, "mean_absolute_difference_as_percent_of_the_mean_size": 12.7, "mean_absolute_difference_in_changes_between_members_as_percent_of_their_mean_size": 2.6}}}]}